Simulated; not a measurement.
{"formula": "Cs2BeVS4", "space_group": "Fddd", "property": "band gap", "method": {"name": "HSE06, without phonons or spin–orbit coupling", "program": "dft", "known_error": "In our tests on 44 magnetic insulators of 3d metals, HSE06 missed the measured gap, mostly an edge of absorption, by 0.7 eV on average, and was usually too wide."}, "notes": ["The least direct gap is taken within one spin.", "HSE06's band edges were sought on its k-mesh, at points where the ground state's bands lie at or near their edges, and where its own levels pointed to a narrower gap. So a place that symmetry doesn't fix is usually taken from those bands, and is only rough.", "HSE06 can open a false gap in a magnetic chalcogenide, pnictide or intermetallic compound of V, Cr, Fe, Co or Ni that is really a metal, or make a real gap far too wide: in one of our tests three times the measured one.", "Coordinates of k are in the reciprocal axes of the conventional cell.", "The remaining notes are on the crystal's structure and ground state.", "Without a U, r²SCAN+rVV10 can turn an insulating sulfide or selenide with moments into a metal, as r²SCAN did GaV₄S₈ in our tests, though most such metals had no gap in HSE06 either.", "r²SCAN+rVV10 can give a metal moments that are too large, or that the real one lacks, and can choose the wrong order."], "caution": "The crystal's structure or ground state is in some doubt; see the notes after the results.", "structure": {"origin_choice": 2, "cell": {"a": 5.473, "b": 13.649, "c": 24.389}, "sites": [["Cs", "16g", 0.125, 0.125, 0.3008], ["Be", "8a", 0.125, 0.125, 0.125], ["V", "8b", 0.125, 0.125, 0.625], ["S", "32h", 0.1151, 0.2872, 0.4232]], "relaxed_in": "r²SCAN+rVV10", "starting_structure": "a calculated one from the Alexandria database"}, "values": {"band_gap_eV": 1.36, "gap_type": "indirect", "valence_top_at": "near k = (0.53, 0, 0)", "conduction_bottom_at": "Γ", "least_direct_gap_eV": 1.83, "least_direct_gap_at": "near k = (0.53, 0, 0)"}, "ground_state": {"method": "r²SCAN+rVV10", "program": "dft", "energy_above_hull_meV_per_atom": 46, "band_gap_eV": 0.0, "magnetic_order": "ferromagnetic", "kind_of_order_is_decided_in_this_method": false}, "notes_on_the_results": {"notes": ["Both edges belong to the majority spin.", "The structure was relaxed as a metal's, since r²SCAN+rVV10 leaves it no gap.", "The remaining notes are on the crystal's structure and ground state.", "The magnetic order is undecided, since the lowest states are too close to rank with confidence."]}, "run_times": {"this_property": ["HSE06 single point with band energies (16 atoms, 40 k-points, bands at 1 k-point, spin-polarised): 55 s on 32 vCPUs (Intel Xeon)."]}}